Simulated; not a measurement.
{"formula": "NaInBr2", "space_group": "Fd-3m", "property": "effective masses", "method": {"name": "r²SCAN+rVV10 without spin–orbit coupling or phonons, as the bare bands' conductivity masses, averaged over each edge's carriers at 300 K", "program": "The DFT code and BoltzTraP2 26.3.1", "known_error": "In our tests against HSE06 with spin–orbit coupling, r²SCAN's mean masses were 8% off for the electrons of 12 semiconductors and 13% off for the holes of nine, which were mostly too light."}, "notes": ["The distance to the next band is the least at one k-point, among the states within 0.1 eV of the edge.", "Spin–orbit coupling on its heavy atoms can change the masses markedly.", "The remaining notes are on the crystal's structure and ground state.", "The gap of a halide in r²SCAN+rVV10 is typically 25 to 35% too narrow, by our tests."], "caution": "The crystal's structure or ground state is in some doubt; see the notes after the results.", "structure": {"origin_choice": 2, "cell": {"a": 12.5}, "sites": [["Na", "16c", 0, 0, 0], ["In", "16d", 0.5, 0.5, 0.5], ["Br", "32e", 0.2388, 0.2388, 0.2388]], "relaxed_in": "r²SCAN+rVV10", "starting_structure": "a calculated one, made by putting other elements into a structure from the Materials Project or the Crystallography Open Database and relaxing it with the learned potential PET-OMat"}, "values": {"electron_mass_mₑ": 0.52, "electron_density_of_states_mass_mₑ": 0.51, "effective_density_of_conduction_states_at_300_K_per_cm3": 9e+18, "conduction_bottom_at": "Γ", "distance_to_the_next_conduction_band_eV": 0.59, "hole_mass_mₑ": 1.8, "hole_density_of_states_mass_mₑ": 9.1, "effective_density_of_valence_states_at_300_K_per_cm3": 6.9e+20, "valence_top_at": "L", "distance_to_the_next_valence_band_eV": 0.0}, "ground_state": {"method": "r²SCAN+rVV10", "program": "dft", "energy_above_hull_meV_per_atom": 56, "magnetic_order": "none"}, "notes_on_the_results": {"notes": ["The remaining notes are on the crystal's structure and ground state.", "Another structure of this formula, one from Alexandria in space group R-3m, lies 6 meV per atom below the crystal."]}, "run_times": {"this_property": ["r²SCAN+rVV10 single point with band energies, 2 runs (16 atoms, 3×3×3 k-mesh): 12 s (bands at 1 k-point) and 14 s (bands at 10 k-points) on 4 vCPUs (Intel Xeon).", "r²SCAN+rVV10 single point with band energies, 5 runs (16 atoms, 3×3×3 k-mesh): from 8 s (bands at 57 k-points) to 18 s (bands at 320 k-points) on 16 vCPUs, summing to 71 s.", "BoltzTraP2, band interpolation and Boltzmann transport (16 atoms, 5 bands, 294 irreducible k-points): 5 s on 4 vCPUs (AMD EPYC).", "Together these used 21 vCPU-minutes."]}}